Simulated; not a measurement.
{"formula": "MgBe2S3", "space_group": "Cc", "property": "phonon spectrum", "method": {"name": "harmonic phonons by finite displacements in r²SCAN", "program": "The DFT code for the forces and phonopy 4.13 for the interpolation, with our own scripts for the force constants and sums", "known_error": "In our tests of r²SCAN on insulators without moments, the highest optical frequency at Γ, without any longitudinal shift, was typically 1.3% from the measured one (91 crystals) and the entropy at 298 K 1.2% (62), with nine in ten within about 6 and 4%, but one soft polar mode was 30% too low."}, "notes": ["The force constants are from frozen waves at 6 distinct wavevectors, on a superlattice that is at least 12 Å across.", "The LO–TO splitting is from Born charges and ε∞ found by perturbation theory with r²SCAN.", "The optical frequencies at Γ are without the shift of the longitudinal modes.", "The sums over the modes are given whether or not the crystal survives to each temperature, and leave out anharmonicity and thermal expansion.", "An instability between the calculated wavevectors could be missed, as could a weak one to a uniform strain.", "The Debye temperature is that of a Debye spectrum with the same mean frequency, and can lie far from the usual one, which rests on the sound waves.", "The dispersion's lines are in the reciprocal axes of the conventional cell, and run from Γ up to the wave that doubles the primitive cell. A point with * is interpolated, which is least sure for the lowest branches, and can make a real mode imaginary. At ζ = 0 the longitudinal modes have their shift for that direction.", "Wavevectors q are in the reciprocal axes of the conventional cell. After ≡ comes the shortest equivalent one.", "The remaining notes are on the crystal's structure and ground state.", "The gap in r²SCAN is typically 20 to 30% too narrow, by our tests."], "structure": {"cell": {"a": 6.264, "b": 10.977, "c": 6.203, "beta": 108.31}, "sites": [["Mg", "4a", 0, 0.0883, 0], ["Be", "4a", 0.0028, 0.4168, 0.994], ["Be", "4a", 0.4956, 0.243, 0.9931], ["S", "4a", 0.3538, 0.3978, 0.0944], ["S", "4a", 0.3583, 0.2302, 0.627], ["S", "4a", 0.4072, 0.0803, 0.1303]], "relaxed_in": "r²SCAN", "starting_structure": "a calculated one from the Alexandria database"}, "values": {"has_imaginary_modes": false, "highest_frequency_cm-1": 621, "optical_frequencies_at_gamma_cm-1": [123, 131, 157, 167, 200, 202, 229, 237, 260, 266, 294, 301, 321, 328, 331, 371, 372, 373, 384, 388, 389, 426, 455, 462, 464, 493, 519, 522, 522, 535, 538, 555, 560], "highest_longitudinal_frequency_at_gamma_cm-1": 621, "frequencies_at_zone_boundary_cm-1": {"q = (0, 0, 1/2)": [90, 90, 104, 104, 150, 150, 205, 205, 229, 229, 234, 234, 256, 256, 289, 289, 333, 333, 362, 362, 383, 383, 400, 400, 439, 439, 470, 470, 509, 509, 535, 535, 550, 550, 579, 579], "q = (1, 0, 0) ≡ (0, 1, 0)": [98, 104, 117, 127, 145, 154, 171, 171, 202, 213, 229, 229, 257, 261, 301, 312, 340, 341, 369, 370, 376, 382, 385, 392, 424, 451, 469, 479, 481, 512, 512, 549, 560, 566, 584, 603], "q = (1/2, 1/2, 0)": [102, 115, 126, 140, 160, 162, 186, 202, 212, 219, 232, 235, 247, 251, 288, 309, 316, 320, 358, 364, 379, 383, 395, 396, 444, 451, 464, 471, 486, 512, 524, 542, 550, 566, 574, 602], "q = (1/2, 1/2, 1/2)": [110, 116, 122, 136, 144, 163, 164, 189, 200, 211, 221, 229, 251, 259, 283, 286, 342, 346, 367, 370, 378, 381, 388, 389, 434, 443, 457, 472, 486, 507, 540, 554, 566, 579, 588, 596], "q = (1, 0, 1/2) ≡ (0, 1, 1/2)": [118, 118, 146, 146, 167, 167, 191, 191, 202, 202, 226, 226, 271, 271, 277, 277, 312, 312, 360, 360, 383, 383, 399, 399, 439, 439, 466, 466, 499, 499, 544, 544, 558, 558, 595, 595]}, "dispersion_cm-1": {"(ζ, 0, 0)": {"ζ = 0": [0, 0, 0, 123, 131, 157, 167, 200, 203, 229, 238, 262, 266, 294, 301, 321, 328, 331, 371, 372, 377, 384, 388, 392, 447, 455, 462, 466, 494, 519, 522, 535, 535, 553, 555, 612], "ζ = 1/2*": [88, 100, 139, 144, 151, 165, 183, 193, 213, 224, 227, 241, 262, 271, 278, 299, 318, 318, 357, 361, 382, 384, 395, 395, 442, 449, 468, 471, 486, 509, 526, 543, 553, 564, 572, 601], "ζ = 1": [98, 104, 117, 127, 145, 154, 171, 171, 202, 213, 229, 229, 257, 261, 301, 312, 340, 341, 369, 370, 376, 382, 385, 392, 424, 451, 469, 479, 481, 512, 512, 549, 560, 566, 584, 603]}, "(0, ζ, 0)": {"ζ = 0": [0, 0, 0, 123, 131, 157, 167, 201, 202, 231, 237, 260, 266, 294, 301, 321, 328, 332, 371, 373, 373, 388, 389, 395, 426, 456, 464, 467, 493, 519, 522, 532, 538, 550, 560, 621], "ζ = 1/2*": [55, 78, 114, 130, 139, 150, 174, 178, 186, 220, 227, 232, 265, 286, 307, 322, 329, 333, 370, 373, 374, 388, 389, 391, 425, 455, 465, 472, 491, 514, 516, 540, 552, 560, 568, 614], "ζ = 1": [98, 104, 117, 127, 145, 154, 171, 171, 202, 213, 229, 229, 257, 261, 301, 312, 340, 341, 369, 370, 376, 382, 385, 392, 424, 451, 469, 479, 481, 512, 512, 549, 560, 566, 584, 603]}, "(0, 0, ζ)": {"ζ = 0": [0, 0, 0, 123, 131, 157, 170, 200, 202, 229, 237, 260, 266, 294, 301, 321, 328, 331, 371, 372, 380, 384, 388, 390, 435, 455, 462, 468, 519, 520, 522, 535, 537, 547, 555, 602], "ζ = 1/4*": [53, 58, 106, 114, 126, 161, 168, 195, 209, 240, 241, 250, 251, 294, 297, 301, 327, 331, 365, 365, 382, 384, 394, 397, 434, 448, 466, 472, 511, 514, 533, 534, 542, 553, 559, 596], "ζ = 1/2": [90, 90, 104, 104, 150, 150, 205, 205, 229, 229, 234, 234, 256, 256, 289, 289, 333, 333, 362, 362, 383, 383, 400, 400, 439, 439, 470, 470, 509, 509, 535, 535, 550, 550, 579, 579]}}, "density_of_states": {"bin_width_cm-1": 40, "percent_of_modes": [0, 1, 5, 9, 8, 10, 5, 8, 4, 16, 2, 9, 6, 8, 7, 1]}, "mean_frequency_cm-1": 340, "mean_frequency_by_element_cm-1": {"Mg": 278, "Be": 471, "S": 274}, "debye_temperature_of_the_mean_frequency_K": 653, "widest_gap_cm-1": 23, "branch_groups": [{"branches": 18, "range_cm-1": [0, 346], "kinetic_energy_percent": {"S": 74, "Mg": 17}}, {"branches": 6, "range_cm-1": [357, 401], "kinetic_energy_percent": {"S": 50, "Mg": 47}}, {"branches": 12, "range_cm-1": [424, 621], "kinetic_energy_percent": {"Be": 84, "S": 14}}], "zero_point_energy_meV_per_atom": 63.3, "vibrational_free_energy_meV_per_atom": {"50 K": 63, "100 K": 62, "200 K": 54, "298 K": 39, "600 K": -45, "1000 K": -213}, "vibrational_entropy_J_per_K_mol_atoms": {"50 K": 0.8, "100 K": 3.7, "200 K": 11.5, "298 K": 18.6, "600 K": 33.9, "1000 K": 46.1}, "isochoric_heat_capacity_J_per_K_mol_atoms": {"50 K": 2.1, "100 K": 7.2, "200 K": 15.5, "298 K": 19.6, "600 K": 23.4, "1000 K": 24.4}, "isochoric_specific_heat_at_298_K_J_per_g_K": 0.85, "mean_on_site_force_constant_N_per_m": {"Mg": 131, "Be": 126, "S": 168}, "rms_displacement_along_one_axis_at_298_K_Å": {"Mg": 0.098, "Be": 0.094, "S": 0.083}, "rms_displacement_along_one_axis_at_0_K_Å": {"Mg": 0.057, "Be": 0.068, "S": 0.049}, "rms_displacement_by_axis_at_298_K_Å": {"Mg": {"a": 0.098, "b": 0.096, "c": 0.101}, "Be": {"a": 0.094, "b": 0.092, "c": 0.095}, "S": {"a": 0.083, "b": 0.081, "c": 0.085}}}, "ground_state": {"method": "r²SCAN", "program": "dft", "energy_above_hull_meV_per_atom": 66, "magnetic_order": "none"}, "notes_on_the_results": {"notes": ["The zone's boundary is listed only where a wave doubles the cell. The softest mode there has 65% of its kinetic energy on S and 26% on Mg. Mg moves furthest."]}, "run_times": {"this_property": ["r²SCAN single point, 37 runs (12 atoms, 4×4×4 k-mesh): 13 to 20 s each on 4 vCPUs (AMD EPYC), summing to 10 min.", "r²SCAN single point, 126 runs (24 atoms, 32 k-points): 6 to 12 s each on 16 vCPUs (AMD EPYC), summing to 18 min.", "r²SCAN DFPT permittivity and Born charges with their ground state (12 atoms, 60 k-points, further k-points of its own for the field's response): 15 s on 4 vCPUs (AMD EPYC 9R45).", "phonopy, phonon spectrum and thermal properties from given force constants (12 atoms): 6 s on 4 vCPUs (AMD EPYC).", "phonopy, phonon density of states from given force constants (12 atoms): 3 s on 4 vCPUs (AMD EPYC).", "phonopy, phonon dispersion from given force constants (12 atoms): 2 s on 4 vCPUs (AMD EPYC).", "Together these used 5.5 vCPU-hours."]}}